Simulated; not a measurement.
{"title": "SiH₄(g) → SiH₃* + H*, at the two atoms of one dimer (bare Si and bare Si) on Si(001)-2×1", "sort": "dissociative adsorption", "process": "epitaxy on Si from the vapour, or its doping, pretreatment or contamination", "equation": "SiH₄(g) → SiH₃* + H*", "surface": "Si(001)-2×1: rows of dimers, eight to a cell. It is clean. The site is the two atoms of one dimer (Si and Si), which are bare. In the equation, * marks a group on the surface.", "molecules": ["silane"], "series": [{"series": "dissociative adsorption, as the reaction changes (crystal: Si; face: (001)-2×1; cover of the other sites: none; at the two atoms of one dimer (bare Si and bare Si))", "what_changes": "the reaction", "here": "SiH₄(g) → SiH₃* + H*"}, {"series": "dissociative adsorption, as the crystal changes (reaction: SiH₄(g) → SiH₃* + H*; face: (001)-2×1; cover of the other sites: none; site: the two atoms of one dimer)", "what_changes": "the crystal", "here": "Si, at the two atoms of one dimer (bare Si and bare Si)"}, {"series": "dissociative adsorption, as the crystal changes (reaction: SiH₄(g) → SiH₃* + H*; face: (001)-2×1; cover of the other sites: none; strain: that of growth on Si; at the two atoms of one dimer (bare Si and bare Si))", "what_changes": "the crystal", "here": "Si"}, {"series": "dissociative adsorption, as the face changes (reaction: SiH₄(g) → SiH₃* + H*; crystal: Si; cover of the other sites: none)", "what_changes": "the face", "here": "(001)-2×1, at the two atoms of one dimer (bare Si and bare Si)"}, {"series": "dissociative adsorption, as the cover of the other sites changes (reaction: SiH₄(g) → SiH₃* + H*; crystal: Si; face: (001)-2×1; at the two atoms of one dimer (bare Si and bare Si))", "what_changes": "the cover of the other sites", "here": "none"}, {"series": "dissociative adsorption, as the site changes (reaction: SiH₄(g) → SiH₃* + H*; crystal: Si; face: (001)-2×1; cover of the other sites: none)", "what_changes": "the site", "here": "at the two atoms of one dimer (bare Si and bare Si)"}, {"series": "dissociative adsorption, as the site's atoms change (reaction: SiH₄(g) → SiH₃* + H*; crystal: Si; face: (001)-2×1; cover of the other sites: none; site: the two atoms of one dimer)", "what_changes": "the site's atoms", "here": "at the two atoms of one dimer (bare Si and bare Si)"}, {"series": "dissociative adsorption, as the strain changes (reaction: SiH₄(g) → SiH₃* + H*; crystal: Si; face: (001)-2×1; cover of the other sites: none; at the two atoms of one dimer (bare Si and bare Si))", "what_changes": "the strain", "here": "none"}, {"series": "dissociative adsorption, as the top layers change (reaction: SiH₄(g) → SiH₃* + H*; crystal: Si; face: (001)-2×1; cover of the other sites: none; site: the two atoms of one dimer)", "what_changes": "the top layers", "here": "the crystal's own, at the two atoms of one dimer (bare Si and bare Si)"}, {"series": "dissociative adsorption, as a guest atom changes (reaction: SiH₄(g) → SiH₃* + H*; crystal: Si; face: (001)-2×1; cover of the other sites: none; at the two atoms of one dimer (bare Si and bare Si))", "what_changes": "a guest atom", "here": "none"}], "method": {"slab": "The slab has 7 atomic layers, and was built at the bulk's r²SCAN+rVV10 lattice constants. Its lowest two layers are held, as is the underside's ending of H. The top's reconstruction and cover were chosen, and weren't tested against others. For this record DFT relaxed all but the 64 held atoms of the slab's 144 (Si₁₁₂H₃₂), in a periodic cell of 15.37 by 15.37 Å at 90° (2.36 nm²) that is 25 Å high.", "dft": "Plane-wave PAW DFT in our DFT code, with a cutoff of 510 eV (around which the plane waves fade out), the single k-point (0.25, 0.25), Gaussian smearing of 0.02 eV and a dipole correction. Each gas is one molecule in a box, at the same cutoff. Structures were converged on r²SCAN+rVV10's own forces, to 0.03 eV/Å unless a doubt says otherwise, by our optimiser, in which a learned potential only chooses the next point. Each energy is then a single point with a search for lower electronic states, magnetic ones included. The values in HSE06-D3(BJ), rev-vdW-DF2 and RPBE are such single points on r²SCAN+rVV10's structures, and not those methods' own minima or saddles. RPBE has no dispersion term, so can put a state that dispersion binds, as it does a large adsorbed molecule, far too high.", "search": "Paths were searched with the potential PET-MAD (PET-MAD-S 1.6, learned from r²SCAN without spin), with D3(BJ) added. From 2 choices of reacting atoms it relaxed 199 poses with the bonds half made, tried to climb from 13 of them to saddles, and drove the bonds from 20 other starts, and found 15 paths, repeats included. Some of those tries were on this slab with its other bare atoms of group IV capped by H, since the potential can let them catch the fragments. A saddle from there was only a first guess on the bare slab. One of the lowest paths was then tried in DFT. Each saddle has a negative curvature in DFT, and was followed down on both sides. A lower path, or another reaction altogether, may exist. Any barrier between the gas and the path's start wasn't searched for in DFT.", "zero_point_terms": "They are harmonic, from the vibrations of 11 atoms at and around the reacting bonds, with all the others held. Each is for r²SCAN+rVV10's own states, and needn't suit a method whose value is between others.", "warnings": "The optimiser's points go through the program's interface for dynamics, which can warn of a trajectory's energy whenever the search jumps to an unrelated structure. A real change of electronic state at a given structure shows against its single point, and is then listed as a doubt."}, "known_errors": ["This sort of step missed our check against measurements. Against 3 measured activation energies of hydrides' and HCl's sticking on Si(001) and Ge(001), with zero-point terms added and the lowest of our mechanisms for each, r²SCAN+rVV10 was off by 0.33 eV on average (98% of their mean size), and too low in each. On the same structures the error was 0.26 eV (77%) in HSE06-D3(BJ), 0.21 eV (62%) in rev-vdW-DF2, 0.19 eV (57%) in RPBE. An apparent activation energy of sticking is only a rough measure of the saddle's energy from the gas.", "In 94 random steps of this kind, a second search with two to four times the tries found a path more than 0.1 eV lower, or one with no barrier, in 6, where barriers averaged 1.0 eV. Six slower ones hadn't ended, and neither search can find a mechanism that wasn't among its routes.", "On our structures, mostly of non-metals, VASP's single points repeated 133 of r²SCAN+rVV10's barriers to 0.008 eV on average (1% of their mean size), and 159 reaction energies to 0.012 eV (1%). A finer k-mesh moved such values by under 0.01 eV on average (under 1%), and by 0.17 eV at most.", "Energies are electronic ones, extrapolated to no smearing, with no zero-point, thermal or entropy terms and no spin–orbit coupling. They hold for this slab and coverage, and the slab's size wasn't varied for this case."], "doubts": ["Some of these results are doubtful; see the notes after them."], "reacting_bonds": {"site_and_mechanism": "SiH₃ goes to a surface Si atom and H to the other", "bonds_to_form": ["Si145–Si11", "H146–Si12"], "bonds_to_break": ["Si145–H146"]}, "outcome": "One saddle was found on the path.", "values": [{"quantity": "barrier", "definition": "The energy of the saddle less that of the path's start.", "eV": {"r²SCAN+rVV10": 0.23, "HSE06-D3(BJ)": 0.26, "rev-vdW-DF2": 0.3, "RPBE": 0.28}, "agreement": "The slab's 3 methods with dispersion span 0.07 eV, or 30% of r²SCAN+rVV10's value.", "zero_point_term_to_add_eV": {"r²SCAN+rVV10": -0.02}}, {"quantity": "saddle's energy from the gas", "definition": "The energy of the saddle less that of the reactants apart. It's negative where the saddle lies below the gas's level.", "eV": {"r²SCAN+rVV10": -0.18, "HSE06-D3(BJ)": -0.24, "rev-vdW-DF2": -0.06, "RPBE": 0.29}, "agreement": "The slab's 3 methods with dispersion agree on the sign, and span 0.18 eV, or 100% of r²SCAN+rVV10's value. RPBE, without dispersion, has the opposite sign to r²SCAN+rVV10.", "zero_point_term_to_add_eV": {"r²SCAN+rVV10": 0.02}}, {"quantity": "reverse barrier", "definition": "The energy of the saddle less that of the path's end.", "eV": {"r²SCAN+rVV10": 2.04, "HSE06-D3(BJ)": 2.03, "rev-vdW-DF2": 1.93, "RPBE": 1.94}, "agreement": "The slab's 3 methods with dispersion span 0.11 eV, or 5% of r²SCAN+rVV10's value.", "zero_point_term_to_add_eV": {"r²SCAN+rVV10": -0.03}}, {"quantity": "adsorption energy", "definition": "The energy of the path's start less that of the reactants apart. It's negative where the gas binds, before it reacts. Only places near the reacting sites were searched.", "eV": {"r²SCAN+rVV10": -0.41, "HSE06-D3(BJ)": -0.5, "rev-vdW-DF2": -0.36, "RPBE": 0.01}, "agreement": "The slab's 3 methods with dispersion agree on the sign, and span 0.14 eV, or 34% of r²SCAN+rVV10's value.", "zero_point_term_to_add_eV": {"r²SCAN+rVV10": 0.04}}, {"quantity": "reaction energy", "definition": "The energy of the path's end less that of the reactants apart. It's negative where the step releases energy. The product is the minimum in which this path ends, and may not be the lowest.", "eV": {"r²SCAN+rVV10": -2.22, "HSE06-D3(BJ)": -2.27, "rev-vdW-DF2": -1.99, "RPBE": -1.65}, "agreement": "The slab's 3 methods with dispersion agree on the sign, and span 0.28 eV, or 13% of r²SCAN+rVV10's value. RPBE, without dispersion, has the same sign as r²SCAN+rVV10.", "zero_point_term_to_add_eV": {"r²SCAN+rVV10": 0.06}}, {"quantity": "reaction energy to the lowest product found", "definition": "The same equation's energy, to the lowest product of a separate search over sites and conformers, which a learned potential proposed and DFT relaxed. No path to that product was calculated. This case's series take this value. Its route or site, before it relaxed: SiH₃ goes to a surface Si atom and H to the other. In it Si11 is bonded to Si145, Si23, Si27 and Si12; Si12 is bonded to H146, Si24, Si28 and Si11; Si145 is bonded to H147, H148, H149 and Si11; H146 is bonded to Si12.", "eV": {"r²SCAN+rVV10": -2.28, "HSE06-D3(BJ)": -2.33, "rev-vdW-DF2": -2.04, "RPBE": -1.69}, "agreement": "The slab's 3 methods with dispersion agree on the sign, and span 0.29 eV, or 13% of r²SCAN+rVV10's value. RPBE, without dispersion, has the same sign as r²SCAN+rVV10."}], "rate_constants": {"about": "log₁₀ of rates in s⁻¹ over one saddle at one site, by harmonic transition-state theory. Each takes its method's energies, and r²SCAN+rVV10's quantum vibrations of the atoms that the zero-point terms cover, with those under 50 cm⁻¹ raised to that. The spread is that of the methods with dispersion. It isn't the whole error, since tunnelling, other paths, anharmonic motion and the other atoms' entropy are left out. None is given where a barrier is too low for the theory, or from a molecule that the method binds by under 3kT. They haven't been checked against measurements, and aren't rates of growth or etching.", "tables": [{"of": "From the gas over the saddle. It's for a free site and an ideal gas at 1 Torr, and holds while adsorbed molecules mostly desorb again. None is given where they would mostly fill the site.", "rates": [{"celsius": 400, "log10_per_second": {"r²SCAN+rVV10": 3.7, "HSE06-D3(BJ)": 4.2, "rev-vdW-DF2": 2.8, "RPBE": 0.2}, "spread_in_decades": 1.4}, {"celsius": 600, "log10_per_second": {"r²SCAN+rVV10": 3.6, "HSE06-D3(BJ)": 3.9, "rev-vdW-DF2": 2.9, "RPBE": 0.9}, "spread_in_decades": 1.0}, {"celsius": 800, "log10_per_second": {"r²SCAN+rVV10": 3.5, "HSE06-D3(BJ)": 3.8, "rev-vdW-DF2": 3.0, "RPBE": 1.3}, "spread_in_decades": 0.8}, {"celsius": 1000, "log10_per_second": {"r²SCAN+rVV10": 3.5, "HSE06-D3(BJ)": 3.8, "rev-vdW-DF2": 3.1, "RPBE": 1.7}, "spread_in_decades": 0.7}]}, {"of": "From the path's start over the saddle. The molecule can desorb instead, so this doesn't rank gases by how readily they react.", "rates": [{"celsius": 400, "log10_per_second": {"r²SCAN+rVV10": 10.4, "HSE06-D3(BJ)": 10.2, "rev-vdW-DF2": 9.8, "RPBE": null}, "spread_in_decades": 0.6}, {"celsius": 600, "log10_per_second": {"r²SCAN+rVV10": 10.7, "HSE06-D3(BJ)": 10.6, "rev-vdW-DF2": 10.3, "RPBE": null}, "spread_in_decades": 0.4}, {"celsius": 800, "log10_per_second": {"r²SCAN+rVV10": 11.0, "HSE06-D3(BJ)": 10.8, "rev-vdW-DF2": 10.6, "RPBE": null}, "spread_in_decades": 0.4}, {"celsius": 1000, "log10_per_second": {"r²SCAN+rVV10": 11.1, "HSE06-D3(BJ)": 11.0, "rev-vdW-DF2": null, "RPBE": null}}]}, {"of": "Backwards from the path's end over the saddle.", "rates": [{"celsius": 400, "log10_per_second": {"r²SCAN+rVV10": -2.7, "HSE06-D3(BJ)": -2.6, "rev-vdW-DF2": -1.9, "RPBE": -2.0}, "spread_in_decades": 0.8}, {"celsius": 600, "log10_per_second": {"r²SCAN+rVV10": 0.8, "HSE06-D3(BJ)": 0.8, "rev-vdW-DF2": 1.4, "RPBE": 1.3}, "spread_in_decades": 0.6}, {"celsius": 800, "log10_per_second": {"r²SCAN+rVV10": 2.9, "HSE06-D3(BJ)": 3.0, "rev-vdW-DF2": 3.5, "RPBE": 3.4}, "spread_in_decades": 0.6}, {"celsius": 1000, "log10_per_second": {"r²SCAN+rVV10": 4.4, "HSE06-D3(BJ)": 4.5, "rev-vdW-DF2": 4.9, "RPBE": 4.8}, "spread_in_decades": 0.5}]}]}, "notes": ["HSE06-D3(BJ)'s values are less sure, since the program warned of the surface before the step, the path's start, the saddle and the path's end (dispersion reference change)."], "states": {"about": "All of these are r²SCAN+rVV10's, unless a key names another method. An atom's number is its place in the cell, and a bonded neighbour is any atom within about 1.3 times the sum of the covalent radii, which at a saddle can be a mere contact. Energies count from the surface before the step, with any arriving gas far away. An imaginary wavenumber is from DFT's curvature along a direction that the optimiser's model gave, so its size is a lower limit. Stiff vibrations are the harmonic ones above 1300 cm⁻¹, of the atoms around the reacting bonds alone. Bader's charges are left out where their basins were doubtful, and on a slab with covalent bonds between like atoms, where their signs can mislead. Löwdin's are on another scale, and are too positive by the electrons that their orbitals miss, as their mean shows. A slab's gap and edges are those of the whole thin slab at its k-points, surface states and underside included, so they aren't the material's own. Those points omit Γ, so they can overstate even the slab's gap, and serve only to compare states. Where a molecule has no bound empty level, its LUMO is a state of its box. The dipole is the whole cell's, and is positive where its positive end is on top.", "in_order": [{"state": "the surface before the step", "is": "a minimum", "bonded_neighbours_Å": {"Si11": "Si12 2.34, Si23 2.39, Si27 2.39", "Si12": "Si24 2.33, Si28 2.33, Si11 2.34"}, "loewdin_charges_e": {"Si11": -0.12, "Si12": 0.24, "mean of all atoms": 0.04}, "gap_eV": {"r²SCAN+rVV10": 0.58, "HSE06-D3(BJ)": 0.96}, "band_edges_from_the_vacuum_eV": {"r²SCAN+rVV10": {"highest_filled": -5.34, "lowest_empty": -4.76}, "HSE06-D3(BJ)": {"highest_filled": -5.51, "lowest_empty": -4.55}}, "dipole_e_Å": -0.33}, {"state": "the arriving gas", "is": "a molecule of SiH₄", "lengths_Å": {"Si145–H146": 1.48}, "stiff_vibrations_per_cm": [2237, 2242, 2243, 2244], "bonded_neighbours_Å": {"Si145": "H148 1.48, H147 1.48, H146 1.48, H149 1.48", "H146": "Si145 1.48"}, "loewdin_charges_e": {"Si145": 0.56, "H146": -0.08, "mean of all atoms": 0.05}, "homo_lumo_gap_eV": {"r²SCAN+rVV10": 8.81, "HSE06-D3(BJ)": 9.0}}, {"state": "the path's start", "is": "a minimum", "energy_eV": -0.41, "lengths_Å": {"Si145–Si11": 3.64, "H146–Si12": 1.79, "Si145–H146": 1.55}, "stiff_vibrations_per_cm": [1863, 2235, 2279, 2297], "bonded_neighbours_Å": {"Si11": "Si23 2.39, Si27 2.39, Si12 2.40", "Si12": "H146 1.79, Si24 2.35, Si28 2.35, Si11 2.40", "Si145": "H149 1.47, H147 1.47, H148 1.48, H146 1.55", "H146": "Si145 1.55, Si12 1.79"}, "loewdin_charges_e": {"Si11": -0.19, "Si12": 0.24, "Si145": 0.67, "H146": -0.09, "mean of all atoms": 0.04}, "gap_eV": {"r²SCAN+rVV10": 0.62, "HSE06-D3(BJ)": 1.0}, "dipole_e_Å": 0.07}, {"state": "the saddle", "is": "a saddle", "energy_eV": -0.18, "lengths_Å": {"Si145–Si11": 2.8, "H146–Si12": 1.61, "Si145–H146": 1.72}, "angles_deg": {"H146–Si145–Si11": 81, "Si145–H146–Si12": 116}, "imaginary_wavenumber_per_cm": 170, "stiff_vibrations_per_cm": [1712, 2136, 2213, 2252], "bonded_neighbours_Å": {"Si11": "Si23 2.37, Si27 2.37, Si12 2.39, Si145 2.80", "Si12": "H146 1.61, Si24 2.36, Si28 2.36, Si11 2.39, Si145 2.82", "Si145": "H149 1.48, H147 1.48, H148 1.50, H146 1.72, Si11 2.80, Si12 2.82", "H146": "Si12 1.61, Si145 1.72"}, "loewdin_charges_e": {"Si11": -0.17, "Si12": 0.22, "Si145": 0.63, "H146": -0.05, "mean of all atoms": 0.04}, "gap_eV": {"r²SCAN+rVV10": 0.62, "HSE06-D3(BJ)": 1.0}, "dipole_e_Å": -0.1}, {"state": "the path's end", "is": "a minimum", "energy_eV": -2.22, "lengths_Å": {"Si145–Si11": 2.35, "H146–Si12": 1.49, "Si145–H146": 3.94}, "stiff_vibrations_per_cm": [2161, 2201, 2210, 2225], "bonded_neighbours_Å": {"Si11": "Si145 2.35, Si23 2.36, Si27 2.36, Si12 2.41", "Si12": "H146 1.49, Si24 2.36, Si28 2.36, Si11 2.41", "Si145": "H148 1.48, H149 1.49, H147 1.49, Si11 2.35", "H146": "Si12 1.49"}, "loewdin_charges_e": {"Si11": 0.02, "Si12": 0.16, "Si145": 0.42, "H146": -0.04, "mean of all atoms": 0.04}, "gap_eV": {"r²SCAN+rVV10": 0.64, "HSE06-D3(BJ)": 1.02}, "dipole_e_Å": -0.23}]}, "structures": {"about": "Positions in Å of the reacting groups and the atoms that hold them, with the vacuum along +z. The slab is periodic in its plane, so two bonded atoms may be printed a cell apart. The minima and saddles are r²SCAN+rVV10's.", "the path's start": "Si11 8.30 7.69 15.30; Si12 10.61 7.69 14.66; Si23 7.80 5.88 13.81; Si24 11.41 5.66 13.78; Si27 7.80 9.49 13.81; Si28 11.41 9.71 13.78; Si145 11.07 7.70 17.67; H146 11.54 7.68 16.19; H147 10.30 6.47 17.89; H148 12.36 7.71 18.38; H149 10.30 8.94 17.86", "the saddle": "Si11 8.34 7.69 15.17; Si12 10.69 7.69 14.72; Si23 7.79 5.84 13.79; Si24 11.41 5.65 13.78; Si27 7.79 9.54 13.79; Si28 11.41 9.72 13.78; Si145 9.96 7.64 17.45; H146 11.19 7.69 16.25; H147 9.29 6.36 17.72; H148 11.20 7.61 18.29; H149 9.30 8.92 17.79", "the path's end": "Si11 8.45 7.69 15.02; Si12 10.86 7.69 14.98; Si23 7.80 5.81 13.75; Si24 11.41 5.72 13.80; Si27 7.80 9.56 13.75; Si28 11.41 9.66 13.80; Si145 7.51 7.68 17.17; H146 11.37 7.69 16.38; H147 6.65 6.48 17.35; H148 8.57 7.67 18.21; H149 6.67 8.90 17.36"}, "notes_on_the_results": {"doubts": ["The program warned of the lowest product in HSE06-D3(BJ) (dispersion reference change)."]}, "run_times": ["relaxations with the learned potential PET-MAD and D3(BJ) (144 atoms): 34 s on 8 vCPUs (AMD EPYC).", "r²SCAN+rVV10 relaxation in our DFT code, with the learned potential PET-MAD choosing the steps, 11 runs (144 to 149 atoms): 44 to 305 s each on 16 vCPUs (AMD EPYC, Intel Xeon).", "r²SCAN+rVV10 single point in our DFT code, with a search for lower electronic states, 14 runs (144 to 149 atoms): 110 to 376 s each on 16 vCPUs (AMD EPYC, AMD EPYC 9755, Intel Xeon).", "search for the step's paths with the learned potential PET-MAD and D3(BJ), 2 runs (149 to 163 atoms): 1,220 to 3,865 s each on 16 vCPUs (AMD EPYC).", "r²SCAN+rVV10 relaxation of a molecule in our DFT code, with the learned potential PET-MAD choosing the steps (5 atoms): 19 s on 8 vCPUs (AMD EPYC).", "r²SCAN+rVV10 single point of a molecule in our DFT code, with a search for lower electronic states (5 atoms): 20 s on 8 vCPUs (AMD EPYC).", "r²SCAN+rVV10 search for saddles and their ends in our DFT code, with the learned potential PET-MAD choosing the steps (149 atoms): 664 s on 16 vCPUs (AMD EPYC).", "search for the lowest product with the learned potential PET-MAD and D3(BJ) (149 atoms): 740 s on 16 vCPUs (AMD EPYC).", "rev-vdW-DF2 single point in our DFT code, with a search for lower electronic states, 2 runs (144 to 149 atoms): 54 to 142 s each on 16 vCPUs (AMD EPYC, AMD EPYC 9755).", "RPBE single point in our DFT code, with a search for lower electronic states, 2 runs (144 to 149 atoms): 43 to 145 s each on 16 vCPUs (AMD EPYC, AMD EPYC 9755).", "HSE06-D3(BJ) single point in our DFT code, with a search for lower electronic states (149 atoms): 20 s on one H100.", "rev-vdW-DF2 single point of a molecule in our DFT code, with a search for lower electronic states (5 atoms): 10 s on 8 vCPUs (AMD EPYC).", "RPBE single point of a molecule in our DFT code, with a search for lower electronic states (5 atoms): 6 s on 8 vCPUs (AMD EPYC).", "HSE06-D3(BJ) single point of a molecule in our DFT code, with a search for lower electronic states (5 atoms): 15 s on 8 vCPUs (AMD EPYC).", "HSE06-D3(BJ) single point in our DFT code, with a search for lower electronic states (144 atoms): 22 s on one H200.", "rev-vdW-DF2 single points on 3 structures in our DFT code, with a search for lower electronic states (149 atoms): 212 s on 16 vCPUs (AMD EPYC).", "RPBE single points on 3 structures in our DFT code, with a search for lower electronic states (149 atoms): 186 s on 16 vCPUs (AMD EPYC).", "HSE06-D3(BJ) single points on 3 structures in our DFT code, with a search for lower electronic states (149 atoms): 64 s on one H200.", "r²SCAN+rVV10 force constants by finite differences in our DFT code, 4 runs (144 to 149 atoms): 332 to 1,190 s each on 16 vCPUs (AMD EPYC, Intel Xeon).", "r²SCAN+rVV10 force constants by finite differences in our DFT code (5 atoms): 48 s on 8 vCPUs (AMD EPYC)."]}